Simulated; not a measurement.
{"formula": "Mn2Ti3O8", "space_group": "C2/m", "property": "Bader charges", "method": {"name": "r²SCAN+U (U = 1.7 eV on Mn and 1.4 eV on Ti), with Bader's analysis of the density", "program": "our DFT code", "known_error": "In our tests on over 100 crystals, our DFT code's and VASP's mean charges of an element differed by 0.01 e in the median, and by about 0.3 e at most, in perchlorates, where our DFT code's match a calculation with all the electrons."}, "notes": ["Sites are numbered by element in the order of the structure's list, and are given only where an element's atoms differ by 0.05 e or more.", "A Bader charge is not an oxidation state: in a salt it's usually smaller, and in an alloy it also counts how the atoms share the space.", "Our own script averages the atoms' charges, and gives any maximum of the density on a bond between two like atoms of a non-metal or metalloid to those atoms.", "The remaining notes are on the crystal's structure and ground state.", "In our tests on oxides of divalent Mn or Ni, the gap in r²SCAN with a U was mostly too narrow, by up to 1.8 eV.", "r²SCAN+U can choose the wrong magnetic order, or give one to a crystal that really has none."], "values": {"mean_charges_e": {"Mn": 1.59, "Ti": 2.35, "O": -1.28}, "charges_of_unlike_sites_e": {"O1": -1.3, "O2": -1.22, "O3": -1.3}, "mean_basin_volumes_Å3": {"Mn": 11.0, "Ti": 6.8, "O": 13.2}}, "structure": {"cell": {"a": 10.562, "b": 5.985, "c": 5.001, "beta": 111.04}, "sites": [["Mn", "4i", 0.2795, 0, 0.845], ["Ti", "2a", 0, 0, 0], ["Ti", "4h", 0, 0.2661, 0.5], ["O", "4i", 0.1042, 0, 0.413], ["O", "4i", 0.3953, 0, 0.5705], ["O", "8j", 0.1116, 0.2245, 0.9016]], "relaxed_in": "r²SCAN+U (U = 1.7 eV on Mn and 1.4 eV on Ti)", "starting_structure": "a calculated one from the Alexandria database"}, "ground_state": {"method": "r²SCAN+U", "program": "our DFT code", "energy_above_hull_meV_per_atom": 35, "magnetic_order": "antiferromagnetic"}, "run_times": {"this_property": ["Our DFT code, r²SCAN+U single point with Bader charges (26 atoms, 192 k-points, spin-polarised): 52 s on 16 vCPUs (AMD EPYC)."]}}